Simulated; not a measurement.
{"formula": "FrB3H8", "space_group": "Cmcm", "property": "relaxed structure and formation energy", "method": {"name": "r²SCAN+rVV10", "program": "dft", "known_error": "On layered crystals in our tests, it missed measured formation enthalpies by 0.08 eV per atom and volumes by 1.9% on average."}, "notes": ["The values with spin–orbit coupling rest on a further run, with no atom moved. All the others leave it out.", "The hull is built from a list of measured and predicted phases of these elements, in the same method. Most of those were relaxed by a learned potential and then loosely by DFT, which in a few left the potential's cell as it was.", "The formation energy leaves out zero-point energy, which matters with so much hydrogen.", "A label such as B1 counts that element's sites, in the structure's order.", "The crystal's relaxation began in space group Ama2 with 24 atoms in the primitive cell, and ended within 0.03 Å of the higher symmetry of space group Cmcm.", "Nearly all the compounds of Fr from which the hull is built are copies of like elements' compounds, so a missing competing phase is likelier than usual.", "Francium has no stable isotope, so this crystal is radioactive.", "The gap in r²SCAN+rVV10 is typically 20 to 30% too narrow, by our tests."], "values": {"formation_energy_eV_per_atom": -0.274, "energy_above_hull_meV_per_atom": 33, "band_gap_eV": 6.29, "gap_is_direct": false, "least_direct_gap_eV": 6.32, "density_g_per_cm3": 3.13, "volume_Å3_per_atom": 11.67, "magnetic_order": "none", "formation_energy_with_spin_orbit_eV_per_atom": -0.274, "band_gap_with_spin_orbit_eV": 6.28, "least_direct_gap_with_spin_orbit_eV": 6.32, "dimensions_of_bonding": 3, "is_polar": false, "nearest_neighbours_Å": {"B–H": 1.2, "Fr–H": 2.99}, "neighbours": {"Fr": "18 H at 2.99 to 3.39 Å", "B1": "4 H (2 at 1.20 and 2 at 1.48 Å) and 2 B at 1.77 Å (B–B–B 61°)", "B2": "3 H (2 at 1.21 and 1 at 1.26 Å) and 2 B at 1.77 and 1.80 Å (B–B–B 59°)", "H1": "2 B at 1.26 and 1.48 Å (80° apart) and 1 Fr at 3.39 Å", "H2": "1 B at 1.20 Å and 2 Fr at 2.99 and 3.14 Å", "H3": "1 B at 1.21 Å and 3 Fr (1 at 3.26, 1 at 3.27 and 1 at 3.39 Å)"}, "shortest_distances_of_other_pairs_Å": {"Fr–B": 3.54}, "lowest_mixture_of_other_formulas": [{"formula": "Fr2B12H12", "space_group": "Fm-3", "share_of_atoms": 0.433, "formation_energy_eV_per_atom": -0.403, "structure_is_by_analogy": true}, {"formula": "FrBH4", "space_group": "P4_2/nmc", "share_of_atoms": 0.3, "formation_energy_eV_per_atom": -0.439, "structure_is_by_analogy": true}, {"formula": "H2", "space_group": "I4/mmm", "share_of_atoms": 0.267, "formation_energy_eV_per_atom": -0.004, "structure_is_from": "the Materials Project"}], "energy_above_that_mixture_meV_per_atom": 33}, "structure": {"cell": {"a": 7.358, "b": 8.616, "c": 8.832}, "sites": [["Fr", "4c", 0, 0.1745, 0.25], ["B", "4c", 0, 0.5964, 0.25], ["B", "8f", 0, 0.2264, 0.6479], ["H", "8f", 0, 0.3597, 0.5883], ["H", "8g", 0.1368, 0.5201, 0.25], ["H", "16h", 0.1389, 0.1684, 0.6016]], "relaxed_in": "r²SCAN+rVV10", "before_relaxation": {"source": "a guess, made by putting other elements into another crystal's structure, with its cell estimated from like compounds, by learned potentials and a fit to DFT's volumes", "space_group": "Ama2", "cell": {"a": 9.541, "b": 8.914, "c": 7.652}, "sites": [["Fr", "4b", 0.25, 0.1746, 0], ["B", "4b", 0.25, 0.1052, 0.4984], ["B", "8c", 0.1554, 0.2761, 0.4949], ["H", "4b", 0.25, 0.0298, 0.3663], ["H", "4b", 0.25, 0.0318, 0.6333], ["H", "8c", 0.0994, 0.1466, 0.4981], ["H", "8c", 0.1124, 0.3359, 0.6283], ["H", "8c", 0.1125, 0.33, 0.3585]]}}, "notes_on_the_results": {"notes": ["DFT reaches this structure both by itself and after a learned potential has taken the relaxation's first steps. No distortion of lower symmetry was looked for, except any that an order of spins or orbitals brings, so the crystal may be unstable against one.", "Through its 4 H, B1 shares corners with 2 B (B–H–B 80°). Through its 3 H, B2 shares a corner with 1 B (B–H–B 80°). That count leaves out Fr.", "The crystal's strongest bonds, judged by their lengths, formed layers before its relaxation, and now form a three-dimensional network. A bond that joins them, Fr–H, has shortened from 3.60 to 3.27 Å.", "The formation energy is relative to bcc Fr (a calculated form, as the solid has never been made), α-rhombohedral B and H₂ molecules.", "No other structure of this formula was found to lie lower.", "The relaxed crystal is itself among the listed phases, one built by analogy with a form of CsB₃H₈.", "No moments survive from a start with parallel spins.", "The band gap is indirect, from a point near k = (0.5, 0.46, 0.46) to the zone-boundary point k = (0, 1, 0). The least direct gap lies at the zone-boundary point k = (0, 1, 0). Here k is in the reciprocal axes of the conventional cell."]}, "run_times": {"relaxation_and_ground_state": ["The learned potential PET-MAD, first guess at the structure, which DFT may not use (24 atoms): 13 s on 4 vCPUs (AMD EPYC).", "r²SCAN+rVV10 single point, 3 runs (24 atoms, 32 k-points): from 26 s to 1.8 min (spin-polarised) on 4 vCPUs (Intel Xeon), summing to 4.0 min.", "r²SCAN+rVV10 single point (24 atoms, 144 k-points): 9 s on 16 vCPUs (Intel Xeon).", "r²SCAN+rVV10 relaxation, 4 runs (24 atoms): from 16 s (32 k-points, 2 steps) to 2.1 min (32 k-points, 17 steps) on 16 vCPUs (Intel Xeon), summing to 3.2 min.", "r²SCAN+rVV10 single point with band energies, 3 runs (24 atoms, 32 k-points): from 7 s (bands at 53 k-points) to 12 s (bands at 26 k-points) on 16 vCPUs (Intel Xeon), summing to 28 s.", "r²SCAN+rVV10+SOC single point with band energies (24 atoms, 32 k-points, bands at 11 k-points): 30 s on 16 vCPUs (Intel Xeon).", "Together these used 87 vCPU-minutes."]}}